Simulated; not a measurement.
{"formula": "CaLa7Y4", "space_group": "P-1", "property": "plasma frequency and Fermi velocity", "method": {"name": "r²SCAN", "program": "The DFT code and BoltzTraP2 26.3.1", "known_error": "In our tests on 28 metals, its plasma frequencies missed the measured ones by 13% in the median and were mostly too high, most of all in the magnets Fe and FeSn, at 1.7 and 2.6 times the measured."}, "notes": ["BoltzTraP2 interpolated the bands from 632 irreducible k-points. The sums over the Fermi surface are at 300 K, without spin–orbit coupling. The plasma frequency is Drude's, unscreened. All electrons are taken to have one mean free path λ, which isn't calculated. Correlations that make electrons heavier are left out.", "These are the figures of the magnetic order that is given, and can change much with that order.", "The remaining notes are on the crystal's structure and ground state.", "r²SCAN can give a metal moments that are too large, or that the real one lacks, and can choose the wrong order."], "values": {"plasma_frequency_eV": 1.83, "rms_fermi_velocity_1e5_m_per_s": 2.12, "resistivity_times_mean_free_path_1e-16_ohm_m2": 33.4, "lowest_plasma_frequency_eV": 1.54, "highest_plasma_frequency_eV": 2.17, "resistivity_times_mean_free_path_along_best_axis_1e-16_ohm_m2": 25.0, "resistivity_times_mean_free_path_along_worst_axis_1e-16_ohm_m2": 45.3}, "structure": {"cell": {"a": 6.519, "b": 7.565, "c": 9.321, "alpha": 89.79, "beta": 76.49, "gamma": 89.72}, "sites": [["Ca", "1a", 0, 0, 0], ["La", "1c", 0, 0.5, 0], ["La", "2i", 0.2302, 1.0002, 0.3425], ["La", "2i", 0.285, 0.2533, 0.6614], ["La", "2i", 0.5029, 0.2584, 0.0053], ["Y", "2i", 0.2241, 0.5007, 0.3349], ["Y", "2i", 0.2789, 0.7379, 0.664]], "relaxed_in": "r²SCAN", "starting_structure": "a calculated one from the Alexandria database"}, "ground_state": {"method": "r²SCAN", "program": "dft", "energy_above_hull_meV_per_atom": 22, "magnetic_order": "antiferromagnetic"}, "notes_on_the_results": {"notes": ["The plasma frequency is 2.17 eV at 14° from the normal to the ab plane, 1.71 at 13° from a and 1.54 at 3° from the normal to the ac plane, with a root mean square of 1.83. On their own k-mesh, these sums have 1.06 states per eV and atom at the Fermi level.", "The resistivity times λ is 25.0 × 10⁻¹⁶ Ω m² at 7° from the normal to the ab plane, 36.2 at 8° from a and 45.3 at 5° from b, with a harmonic mean of 33.4."]}, "run_times": {"this_property": ["r²SCAN single point with band energies, 5 runs (12 atoms, 192 k-points, spin-polarised): from 5.5 min (bands at 242 k-points) to 6.6 min (bands at 632 k-points) on 16 vCPUs (AMD EPYC), summing to 30 min.", "BoltzTraP2, band interpolation and Boltzmann transport, 3 runs (12 atoms, 22 bands): from 4 s (85 irreducible k-points) to 5 s (242 irreducible k-points) on 4 vCPUs (AMD EPYC), summing to 13 s.", "Together these used 7.9 vCPU-hours."]}}